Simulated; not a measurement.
{"formula": "Cs3GdF6", "space_group": "I4/m", "property": "orbital make-up of the electronic states", "method": {"name": "r²SCAN, with Löwdin's projections of the states", "program": "our DFT code", "known_error": "In our tests on 61 crystals, our DFT code and VASP agreed within 0.05 eV on a centre and 1 point on a share nine times in ten, but another choice of orbitals often changes a share by 10 to 60% of itself, and typically moves a centre by 0.1 eV, or by 0.3 for an early metal's d and 0.7 for a metal's p."}, "notes": ["Our DFT code projects the states on free atoms' orbitals, made orthogonal by Löwdin's method, and our own script averages over energy, so counts and shares are approximate.", "A shell's centre is the mean energy of the middle 80% of its filled states, over all its element's atoms, and its marks are the means around their 10% and 90% points. Its count includes its share of the bonds, so a formally empty shell has one too.", "What a shell has below the lowest energy that is counted, as in the 2s bands of N, O and F, is left out, so its count can be short.", "r²SCAN puts Gd's filled 4f states about 3 eV too high, and its empty ones too low.", "Energies are from the valence-band top, and states are counted down to −12 eV, or −17 for Cs 5p. A shell may have gaps between its marks, so its centre is a mean and needn't be a level. Weight in a distant band can pull a mark far out, and the centre too.", "The shares of the highest filled and the lowest empty state are means over any states that are degenerate with them. Those within 0.3 eV can differ, since a flatter band nearby can outweigh that state.", "The rest of the states lies in shells that aren't named, such as most elements' outer s, or in no orbital, as between the atoms. At the lowest empty state it is so large that the named shells are a poor description. Most metals' empty p shells aren't projected on, so their neighbours' counts and shares take in part of that weight.", "The empty d shell of Cs isn't projected on, so the other atoms' shares take in part of that weight.", "The d shell of Gd is wide enough to take in part of the neighbours' states, so its weight in the filled states can be too high.", "These states are calculated without spin–orbit coupling, which would split Cs 5p and Gd 4f.", "The remaining notes are on the crystal's structure and ground state.", "The gap of a halide in r²SCAN is typically 25 to 35% too narrow, by our tests.", "r²SCAN can choose the wrong magnetic order, or give one to a crystal that really has none."], "caution": "The crystal's structure or ground state is in some doubt; see the notes after the results.", "structure": {"cell": {"a": 6.878, "c": 10.176}, "sites": [["Cs", "2a", 0, 0, 0], ["Cs", "4d", 0, 0.5, 0.25], ["Gd", "2b", 0, 0, 0.5], ["F", "4e", 0, 0, 0.2815], ["F", "8h", 0.2051, 0.3696, 0]], "relaxed_in": "r²SCAN", "starting_structure": "a calculated one from the Alexandria database"}, "values": {"filled_shells": {"Cs 5p": {"electrons_per_atom": 5.9, "centre_eV": -5.44, "lower_mark_eV": -5.8, "upper_mark_eV": -4.4}, "Gd 5d": {"electrons_per_atom": 1.0, "centre_eV": -1.94, "lower_mark_eV": -3.2, "upper_mark_eV": -1.7}, "Gd 4f": {"electrons_per_atom": 7.1, "centre_eV": -0.66, "lower_mark_eV": -1.6, "upper_mark_eV": 0.0}, "F 2p": {"electrons_per_atom": 5.7, "centre_eV": -1.43, "lower_mark_eV": -2.1, "upper_mark_eV": -0.8}}, "shares_within_0.3_eV_of_the_valence_band_top_percent": {"Gd 4f": 60, "F 2p": 38, "the rest": 2}, "shares_within_0.3_eV_of_the_conduction_band_bottom_percent": {"Gd 4f": 94, "the rest": 6}, "shares_of_the_highest_filled_state_percent": {"Gd 4f": 56, "F 2p": 42, "the rest": 3}, "shares_of_the_lowest_empty_state_percent": {"the rest": 99}, "other_spins_edge_below_the_valence_band_top_eV": 0.79, "other_spins_edge_above_the_conduction_band_bottom_eV": 0.05, "top_and_bottom_have_opposite_spins": false}, "ground_state": {"method": "r²SCAN", "program": "our DFT code", "energy_above_hull_meV_per_atom": 9, "magnetic_order": "ferromagnetic", "kind_of_order_is_decided_in_this_method": false}, "notes_on_the_results": {"notes": ["The highest energy at which Cs 5p holds most of the states is −4.95 eV, and the next band begins 2.55 eV above that.", "The remaining notes are on the crystal's structure and ground state.", "Another structure of this formula, one built by analogy in space group P2_1/c, lies 7 meV per atom below the crystal.", "The magnetic order is undecided, since the lowest states are too close to rank with confidence.", "The gap depends on the order: in r²SCAN and on the same k-points, another state, with opposed spins and no net moment, has a gap that is 0.06 eV wider."]}, "run_times": {"this_property": ["Our DFT code, r²SCAN single point with density of states (10 atoms, 5×5×5 k-mesh, 11×11×11 k-mesh for the density of states, spin-polarised): 51 s on 16 vCPUs (Intel Xeon)."]}}